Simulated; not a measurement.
{"formula": "La8Ir4In", "space_group": "C2/m", "property": "Bader charges", "method": {"name": "r²SCAN, with Bader's analysis of the density", "program": "our DFT code", "known_error": "In our tests on over 100 crystals, our DFT code's and VASP's mean charges of an element differed by 0.01 e in the median, and by about 0.3 e at most, in perchlorates, where our DFT code's match a calculation with all the electrons."}, "notes": ["Sites are numbered by element in the order of the structure's list, and are given only where an element's atoms differ by 0.05 e or more.", "A Bader charge is not an oxidation state: in a salt it's usually smaller, and in an alloy it also counts how the atoms share the space.", "Our own script averages the atoms' charges, and gives any maximum of the density on a bond between two like atoms of a non-metal or metalloid to those atoms.", "Electrons between the atoms, as in an electride, count as an atom's unless the density has a maximum there.", "The values leave out spin–orbit coupling."], "structure": {"cell": {"a": 18.594, "b": 4.287, "c": 13.394, "beta": 130.95}, "sites": [["La", "4i", 0.0441, 0, 0.6946], ["La", "4i", 0.3178, 0, 0.3936], ["La", "4i", 0.3171, 0, 0.9559], ["La", "4i", 0.3913, 0, 0.7279], ["Ir", "4i", 0.1692, 0, 0.4539], ["Ir", "4i", 0.3269, 0, 0.1799], ["In", "2a", 0, 0, 0]], "relaxed_in": "r²SCAN", "starting_structure": "a calculated one from the Alexandria database"}, "values": {"mean_charges_e": {"La": 1.18, "Ir": -1.97, "In": -1.53}, "charges_of_unlike_sites_e": {"La1": 1.1, "La2": 1.18, "La3": 1.28, "La4": 1.15, "Ir1": -1.88, "Ir2": -2.07}, "mean_basin_volumes_Å3": {"La": 27.8, "Ir": 33.1, "In": 48.8}}, "ground_state": {"method": "r²SCAN", "program": "our DFT code", "energy_above_hull_meV_per_atom": 41, "magnetic_order": "none"}, "run_times": {"this_property": ["Our DFT code, r²SCAN single point with Bader charges (13 atoms, 240 k-points): 46 s on 16 vCPUs (Intel Xeon)."]}}